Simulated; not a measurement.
{"formula": "CuSb(PO4)2", "space_group": "P2_1/m", "property": "orbital make-up of the electronic states", "method": {"name": "r²SCAN, with Löwdin's projections of the states", "program": "our DFT code", "known_error": "In our tests on 61 crystals, our DFT code and VASP agreed within 0.05 eV on a centre and 1 point on a share nine times in ten, but another choice of orbitals often changes a share by 10 to 60% of itself, and typically moves a centre by 0.1 eV, or by 0.3 for an early metal's d and 0.7 for a metal's p."}, "notes": ["Our DFT code projects the states on free atoms' orbitals, made orthogonal by Löwdin's method, and our own script averages over energy, so counts and shares are approximate.", "A shell's centre is the mean energy of the middle 80% of its filled states, over all its element's atoms, and its marks are the means around their 10% and 90% points. Its count includes its share of the bonds, so a formally empty shell has one too.", "What a shell has below the lowest energy that is counted, as in the 2s bands of N, O and F, is left out, so its count can be short.", "Energies are from the valence-band top, and states are counted down to −12 eV, or −17 for Sb 5s. A shell may have gaps between its marks, so its centre is a mean and needn't be a level. Weight in a distant band can pull a mark far out, and the centre too.", "The shares of the highest filled and the lowest empty state are means over any states that are degenerate with them. Those within 0.3 eV can differ, since a flatter band nearby can outweigh that state.", "The rest of the states lies in shells that aren't named, such as most elements' outer s, or in no orbital, as between the atoms. Most metals' empty p shells aren't projected on, so their neighbours' counts and shares take in part of that weight.", "These states are calculated without spin–orbit coupling, which would split Sb 5p.", "The remaining notes are on the crystal's structure and ground state.", "r²SCAN binds monovalent Cu in oxides too weakly against divalent Cu and the metal, by about 0.1 eV for each Cu atom in our test against measurement. So it makes Cu₂O unstable against CuO and Cu, though the real one is stable.", "r²SCAN can choose the wrong magnetic order, or give one to a crystal that really has none."], "caution": "The crystal's structure or ground state is in some doubt; see the notes after the results.", "structure": {"cell": {"a": 4.844, "b": 6.211, "c": 9.862, "beta": 95.55}, "sites": [["Cu", "2e", 0.1328, 0.25, 0.2084], ["Sb", "2e", 0.4215, 0.25, 0.7051], ["P", "2e", 0.645, 0.25, 0.4067], ["P", "2e", 0.898, 0.25, 0.9026], ["O", "2e", 0.2037, 0.25, 0.8751], ["O", "2e", 0.3304, 0.25, 0.3822], ["O", "2e", 0.7238, 0.25, 0.562], ["O", "2e", 0.8744, 0.25, 0.0534], ["O", "4f", 0.2244, 0.5538, 0.661], ["O", "4f", 0.2698, 0.5601, 0.1729]], "relaxed_in": "r²SCAN", "starting_structure": "a calculated one from the Alexandria database"}, "values": {"filled_shells": {"Cu 3d": {"electrons_per_atom": 9.2, "centre_eV": -2.85, "lower_mark_eV": -5.4, "upper_mark_eV": -1.6}, "Sb 5s": {"electrons_per_atom": 1.3, "centre_eV": -7.95, "lower_mark_eV": -11.9, "upper_mark_eV": -0.2}, "Sb 5p": {"electrons_per_atom": 1.2, "centre_eV": -7.15, "lower_mark_eV": -9.8, "upper_mark_eV": -3.7}, "P 3p": {"electrons_per_atom": 1.1, "centre_eV": -7.03, "lower_mark_eV": -8.5, "upper_mark_eV": -4.2}, "O 2p": {"electrons_per_atom": 5.0, "centre_eV": -4.94, "lower_mark_eV": -8.6, "upper_mark_eV": -2.4}}, "shares_within_0.3_eV_of_the_valence_band_top_percent": {"O 2p": 47, "Sb 5s": 34, "Cu 3d": 5, "Sb 5p": 4, "P 3p": 2, "the rest": 8}, "shares_within_0.3_eV_of_the_conduction_band_bottom_percent": {"Cu 3d": 40, "O 2p": 33, "Sb 5s": 16, "Sb 5p": 2, "P 3p": 1, "the rest": 8}, "shares_of_the_highest_filled_state_percent": {"O 2p": 50, "Sb 5s": 37, "Sb 5p": 4, "Cu 3d": 1, "P 3p": 1, "the rest": 7}, "shares_of_the_lowest_empty_state_percent": {"O 2p": 40, "Sb 5s": 29, "Cu 3d": 16, "Sb 5p": 3, "P 3p": 2, "the rest": 9}}, "ground_state": {"method": "r²SCAN", "program": "our DFT code", "energy_above_hull_meV_per_atom": 105, "magnetic_order": "antiferromagnetic"}, "notes_on_the_results": {"notes": ["The remaining notes are on the crystal's structure and ground state.", "In its magnetic order, a distortion strains the crystal by up to 0.2% and shifts atoms by up to 0.04 Å, which is averaged out in the structure that is given.", "The ground state's band edges weren't searched for again with spin–orbit coupling, so its gap with that may be too wide.", "Without a U, the gap in r²SCAN of a compound with moments on an open d shell can be several times too narrow."]}, "run_times": {"this_property": ["Our DFT code, r²SCAN single point with density of states (48 atoms, 48 k-points, 384-point k-mesh for the density of states, spin-polarised): 4.1 min on 16 vCPUs (AMD EPYC)."]}}